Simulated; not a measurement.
{"formula": "Ce2OsRhAs2O2", "space_group": "P-4m2", "property": "relaxed structure and formation energy", "method": {"name": "r²SCAN", "program": "dft", "known_error": "On compounds other than oxides and halides in our tests, it missed measured formation enthalpies by 0.06 eV per atom and volumes by 1.6% on average. Its competing phases and elements may have used any of our builds. Put on one zero, their energies agreed within 0.13 meV per atom in nine of ten, but about one magnetic run in fifty ended in another state."}, "notes": ["A learned potential took the relaxation's first steps, and DFT finished it. No distortion of lower symmetry was looked for, except any that an order of spins or orbitals brings, so the crystal may be unstable against one.", "The hull is built from a list of measured and predicted phases of these elements, in the same method. Most of those were relaxed by a learned potential and then loosely by DFT, which in a few left the potential's cell as it was.", "In our tests the cohesive energies of 22 transition metals missed by 0.4 eV per atom on average, and a compound carries its elements' errors in proportion.", "The states at the Fermi level are averaged over about 0.1 eV.", "A label such as O1 counts that element's sites, in the structure's order.", "Our list of phases has no other structure of this formula, so none was compared.", "r²SCAN leaves the 4f electron of trivalent Ce at the Fermi level, which can make an insulator a metal. A partly filled 4f shell has several states in r²SCAN, and a calculation can end in one that is up to 0.1 eV per atom above the lowest.", "r²SCAN can give a metal moments that are too large, or that the real one lacks, and can choose the wrong order.", "The moment on Ce is the spin alone, without the orbital moment, which opposes the spin and is usually larger."], "caution": "Some of these results are doubtful; see the notes after them.", "structure": {"cell": {"a": 4.082, "c": 8.401}, "sites": [["Ce", "2g", 0, 0.5, 0.3595], ["Os", "1a", 0, 0, 0], ["Rh", "1b", 0.5, 0.5, 0], ["As", "2g", 0, 0.5, 0.842], ["O", "1c", 0.5, 0.5, 0.5], ["O", "1d", 0, 0, 0.5]], "relaxed_in": "r²SCAN", "before_relaxation": {"source": "a calculated one from the Open Quantum Materials Database", "space_group": "P-4m2", "cell": {"a": 4.13, "c": 8.49}, "sites": [["Ce", "2g", 0, 0.5, 0.3588], ["Os", "1a", 0, 0, 0], ["Rh", "1b", 0.5, 0.5, 0], ["As", "2g", 0, 0.5, 0.8431], ["O", "1c", 0.5, 0.5, 0.5], ["O", "1d", 0, 0, 0.5]]}}, "values": {"formation_energy_eV_per_atom": -2.029, "energy_above_hull_meV_per_atom": 0, "cohesive_energy_eV_per_atom": 6.15, "band_gap_eV": 0.0, "states_at_fermi_level_per_eV_per_atom": 0.45, "unenhanced_sommerfeld_coefficient_mJ_per_K2_per_mol_of_atoms": 1.06, "density_g_per_cm3": 8.96, "volume_Å3_per_atom": 17.5, "magnetic_order": "ferromagnetic", "kind_of_order_is_decided_in_this_method": false, "net_moment_μB_per_formula_unit": 1.93, "formation_energy_with_spin_orbit_eV_per_atom": -2.022, "band_gap_with_spin_orbit_eV": 0.0, "states_at_fermi_level_with_spin_orbit_per_eV_per_atom": 0.49, "dimensions_of_bonding": 3, "is_polar": null, "nearest_neighbours_Å": {"Ce–O": 2.36, "Os–As": 2.43, "Rh–As": 2.43}, "neighbours": {"Ce": "4 O at 2.36 Å and 4 As at 3.35 Å [1 more As at 4.05 Å]", "Os": "4 As at 2.43 Å and 4 Rh at 2.89 Å [OsAs₄ tetrahedron, angles 107 to 114°]", "Rh": "4 As at 2.43 Å and 4 Os at 2.89 Å [RhAs₄ tetrahedron, angles 107 to 114°]", "As": "2 Os at 2.43 Å, 2 Rh at 2.43 Å and 4 Ce at 3.35 Å", "O1": "4 Ce at 2.36 Å", "O2": "4 Ce at 2.36 Å"}, "shortest_distances_of_other_pairs_Å": {"Ce–Os": 3.64, "Ce–Rh": 3.64, "Ce–Ce": 3.73}, "lowest_mixture_of_other_formulas": [{"formula": "CeRhAsO", "space_group": "P4/nmm", "share_of_atoms": 0.5, "formation_energy_eV_per_atom": -2.135, "structure_is_from": "Alexandria"}, {"formula": "Ce7O12", "space_group": "R-3", "share_of_atoms": 0.198, "formation_energy_eV_per_atom": -3.749, "structure_is_from": "the Materials Project"}, {"formula": "OsAs2", "space_group": "Pnnm", "share_of_atoms": 0.109, "formation_energy_eV_per_atom": -0.282, "structure_is_from": "the Materials Project"}, {"formula": "CeAs", "space_group": "Fm-3m", "share_of_atoms": 0.104, "formation_energy_eV_per_atom": -1.752, "structure_is_from": "the Materials Project"}, {"formula": "Os", "share_of_atoms": 0.088}], "energy_above_that_mixture_meV_per_atom": -6}, "notes_on_the_results": {"notes": ["The values with spin–orbit coupling rest on a further run, with no atom moved and the spins started along c. All the others leave it out. The coupling's change in the states at the Fermi level is only rough, above all near a band's edge, since its tetrahedra aren't corrected for the bands' curvature.", "Through its 4 As and 4 O, Ce shares faces with 4 Ce, edges with 4 Ce, 2 Os and 2 Rh, and corners with 4 Ce, 4 Os and 4 Rh. Through its 4 As, Os shares edges with 4 Ce and 4 Rh, and corners with 8 Ce and 4 Os (Os–As–Os 114°). Through its 4 As, Rh shares edges with 4 Ce and 4 Os, and corners with 8 Ce and 4 Rh (Rh–As–Rh 114°).", "The formation energy is relative to fcc Ce, hcp Os, fcc Rh, black As (not its usual form) and O₂ molecules.", "The magnetic order is undecided, since the lowest states are too close to rank with confidence.", "In its magnetic order, a distortion shifts atoms by up to 0.01 Å, which is averaged out in the structure that is given.", "The search for the ground state has two passes, and its times and messages cover both. That descent is used where it ends clearly lower. The competing phases had no such descent, so a magnetic one may have a lower state too, which would raise the crystal against it.", "The filling of the orbitals can lower the symmetry, and so split sites and k-points that would be equivalent. The space group, polarity and names of k-points here are those of the structure with any slight distortion averaged out. To within 0.01 Å, the relaxed atoms themselves have the space group C2."]}, "run_times": {"relaxation_and_ground_state": ["The learned potential PET-MAD, first guess at the structure, which DFT may not use (8 atoms): 11 s on 4 vCPUs (Intel Xeon).", "r²SCAN single point, 7 runs (spin-polarised): from 50 s (8 atoms, 64 k-points) to 4.4 min (8 atoms, 576 k-points) on 4 vCPUs (Intel Xeon), summing to 17 min.", "r²SCAN single point, 4 runs (spin-polarised): from 46 s (16 atoms, 108 k-points, light settings) to 3.1 min (16 atoms, 288 k-points) on 16 vCPUs (Intel Xeon), summing to 7.8 min.", "r²SCAN relaxation (8 atoms, 294 k-points, spin-polarised, 8 steps): 1.8 min on 16 vCPUs (Intel Xeon).", "r²SCAN relaxation, 2 runs (8 atoms, spin-polarised): 16 min (294 k-points, 10 steps) and 47 min (288 k-points, 13 steps) on 4 vCPUs (Intel Xeon).", "r²SCAN single point (8 atoms, 216 k-points, light settings): 12 s on 4 vCPUs (Intel Xeon).", "r²SCAN search for the lowest filling of the orbitals (8 atoms, 64 k-points, spin-polarised): 2.3 min on 4 vCPUs (Intel Xeon).", "r²SCAN relaxation, 2 runs (8 atoms, spin-polarised, 7 steps): 6.2 min (294 k-points) and 14 min (288 k-points) on 4 vCPUs (Intel Xeon).", "r²SCAN relaxation, 7 runs (spin-polarised): from 11 min (8 atoms, 576 k-points, 6 steps) to 40 min (32 atoms, 144 k-points, 5 steps) on 16 vCPUs (Intel Xeon), summing to 3.5 h.", "r²SCAN single point, 9 runs (light settings): from 40 s (8 atoms, 216 k-points) to 49 min (32 atoms, 54 k-points, spin-polarised) on 4 vCPUs (Intel Xeon), summing to 2.1 h.", "r²SCAN relaxation, with its SCF unconverged (32 atoms, 96 k-points, spin-polarised): 8.8 min on 16 vCPUs (Intel Xeon).", "r²SCAN single point with band energies, with its SCF unconverged (8 atoms, 576 k-points, bands at 417 k-points, spin-polarised): 20 min on 4 vCPUs (Intel Xeon).", "r²SCAN search for the lowest filling of the orbitals with band energies (8 atoms, 576 k-points, bands at 417 k-points, spin-polarised): 19 min on 4 vCPUs (Intel Xeon).", "r²SCAN single point with density of states (8 atoms, 128 k-points, 1,024-point k-mesh for the density of states, spin-polarised): 17 min on 4 vCPUs (Intel Xeon).", "r²SCAN search for the lowest filling of the orbitals with density of states (8 atoms, 128 k-points, 1,024-point k-mesh for the density of states, spin-polarised): 7.3 min on 4 vCPUs (Intel Xeon).", "r²SCAN+SOC single point with density of states, with its SCF unconverged (8 atoms, 128 k-points, 1,024-point k-mesh for the density of states): 29 min on 4 vCPUs (Intel Xeon).", "r²SCAN+SOC search for the lowest filling of the orbitals with density of states (8 atoms, 128 k-points, 1,024-point k-mesh for the density of states): 31 min on 4 vCPUs (Intel Xeon).", "Together these used 85 vCPU-hours."]}}